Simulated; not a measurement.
{"series": "Ions by the loss of H from V(O)Hₙ, in the gas", "what_changes": "the number of H ligands, n", "about": "These values are gathered from the members' own records, and the series may have further members that aren't given here. A pair of members is compared in the methods that have both. The methods disagree on it if two put it in opposite orders, each by more than any stated margin, and it's otherwise too close to tell if one is within that margin. Signs are counted likewise. A percentage is null where the mean size is within the margin. Agreement between methods doesn't show that they're right.", "quantities": [{"quantity": "the threshold at 0 K of dissociative attachment, with the electron on what is lost, in eV", "methods_and_checks": ["A threshold is the least energy that an electron has to bring for the parts at rest, with no barrier or resonance calculated, and a negative one means that the step gives out energy. Single points in PySCF, in a triple-zeta basis with diffuse functions (quadruple zeta for CCSD(T)), on ωB97X-D3(BJ) structures, with a shared spin–orbit shift and, unless the value is vertical, zero-point energy. A member may never have been made. Each ion has the lowest form that any start reached. Other isomers weren't searched for, and may lie lower. Thresholds of attachment aren't checked against measurements."], "members": [{"member": "e⁻ + V(O)H → VO + H⁻", "ωB97M-V": 1.84, "PBE0-D3(BJ)": 1.72, "r²SCAN-D4": 1.72, "B2GP-PLYP-D3(BJ)": 1.88, "CCSD(T)": 1.79}, {"member": "e⁻ + V(O)H2 → V(O)H + H⁻", "ωB97M-V": 1.6, "PBE0-D3(BJ)": 1.7, "r²SCAN-D4": 1.9, "B2GP-PLYP-D3(BJ)": 2.0, "CCSD(T)": 1.84}, {"member": "e⁻ + V(O)H3 → V(O)H2 + H⁻", "ωB97M-V": 1.26, "PBE0-D3(BJ)": 1.37, "r²SCAN-D4": 1.58, "B2GP-PLYP-D3(BJ)": 1.82, "CCSD(T)": 1.55}], "agreement": {"margin": 0.05, "all methods": {"on_each_member's_sign": {"agree": 3, "disagree": 0}, "on_each_pair's_order": {"agree": 2, "disagree": 1}}, "PBE0-D3(BJ) against ωB97M-V": {"on_each_member's_sign": {"agree": 3, "disagree": 0}, "on_each_pair's_order": {"agree": 2, "disagree": 0, "too_close_to_tell": 1}, "mean_difference": 0.03, "mean_absolute_difference_as_percent_of_the_mean_size": 7.0, "mean_absolute_difference_in_changes_between_members_as_percent_of_their_mean_size": 39.7}, "r²SCAN-D4 against ωB97M-V": {"on_each_member's_sign": {"agree": 3, "disagree": 0}, "on_each_pair's_order": {"agree": 2, "disagree": 1}, "mean_difference": 0.167, "mean_absolute_difference_as_percent_of_the_mean_size": 15.7, "mean_absolute_difference_in_changes_between_members_as_percent_of_their_mean_size": 75.9}, "B2GP-PLYP-D3(BJ) against ωB97M-V": {"on_each_member's_sign": {"agree": 3, "disagree": 0}, "on_each_pair's_order": {"agree": 2, "disagree": 1}, "mean_difference": 0.333, "mean_absolute_difference_as_percent_of_the_mean_size": 21.3, "mean_absolute_difference_in_changes_between_members_as_percent_of_their_mean_size": 89.7}, "CCSD(T) against ωB97M-V": {"on_each_member's_sign": {"agree": 3, "disagree": 0}, "on_each_pair's_order": {"agree": 2, "disagree": 0, "too_close_to_tell": 1}, "mean_difference": 0.16, "mean_absolute_difference_as_percent_of_the_mean_size": 12.3, "mean_absolute_difference_in_changes_between_members_as_percent_of_their_mean_size": 58.6}}}, {"quantity": "the threshold at 0 K of dissociative ionisation, in eV", "methods_and_checks": ["A threshold is the least energy that an electron has to bring for the parts at rest, with no barrier or resonance calculated, and a negative one means that the step gives out energy. Single points in PySCF, in a triple-zeta basis with diffuse functions (quadruple zeta for CCSD(T)), on ωB97X-D3(BJ) structures, with a shared spin–orbit shift and, unless the value is vertical, zero-point energy. A member may never have been made. Each ion has the lowest form that any start reached. Other isomers weren't searched for, and may lie lower. The check that follows covers only the members that are marked as within it. On 16 measured thresholds of dissociative ionisation (of halomethanes, three hydrides and three carbonyls), ωB97M-V is off by a mean of 0.25 eV (2.1%), which passes the limit of 3% that was set beforehand, as do its trends."], "members": [{"member": "e⁻ + V(O)H → VO⁺ + H + 2 e⁻", "ωB97M-V": 9.8, "PBE0-D3(BJ)": 9.76, "r²SCAN-D4": 10.0, "B2GP-PLYP-D3(BJ)": 9.61, "CCSD(T)": 9.79}, {"member": "e⁻ + V(O)H2 → V(O)H⁺ + H + 2 e⁻", "ωB97M-V": 10.6, "PBE0-D3(BJ)": 10.54, "r²SCAN-D4": 10.67, "B2GP-PLYP-D3(BJ)": 10.42, "CCSD(T)": 10.58}, {"member": "e⁻ + V(O)H3 → V(O)H2⁺ (rearranged) + H + 2 e⁻", "note": "V(O)H2⁺ has 1 new H–H contact at a bonding distance (0.77 Å). So this value isn't comparable with an intact ion's. ωB97M-V is 0.35 eV from CCSD(T) for this value, so the main value is unsure. CCSD(T) is unsure, since its triples move it by 0.64 eV for this value.", "ωB97M-V": 9.37, "PBE0-D3(BJ)": 9.29, "r²SCAN-D4": 9.94, "B2GP-PLYP-D3(BJ)": 9.68, "CCSD(T)": 9.72}], "agreement": {"margin": 0.05, "all methods": {"on_each_member's_sign": {"agree": 3, "disagree": 0}, "on_each_pair's_order": {"agree": 2, "disagree": 1}}, "PBE0-D3(BJ) against ωB97M-V": {"on_each_member's_sign": {"agree": 3, "disagree": 0}, "on_each_pair's_order": {"agree": 3, "disagree": 0}, "mean_difference": -0.06, "mean_absolute_difference_as_percent_of_the_mean_size": 0.6, "mean_absolute_difference_in_changes_between_members_as_percent_of_their_mean_size": 3.3}, "r²SCAN-D4 against ωB97M-V": {"on_each_member's_sign": {"agree": 3, "disagree": 0}, "on_each_pair's_order": {"agree": 3, "disagree": 0}, "mean_difference": 0.28, "mean_absolute_difference_as_percent_of_the_mean_size": 2.8, "mean_absolute_difference_in_changes_between_members_as_percent_of_their_mean_size": 40.7}, "B2GP-PLYP-D3(BJ) against ωB97M-V": {"on_each_member's_sign": {"agree": 3, "disagree": 0}, "on_each_pair's_order": {"agree": 2, "disagree": 1}, "mean_difference": -0.02, "mean_absolute_difference_as_percent_of_the_mean_size": 2.3, "mean_absolute_difference_in_changes_between_members_as_percent_of_their_mean_size": 40.7}, "CCSD(T) against ωB97M-V": {"on_each_member's_sign": {"agree": 3, "disagree": 0}, "on_each_pair's_order": {"agree": 3, "disagree": 0}, "mean_difference": 0.107, "mean_absolute_difference_as_percent_of_the_mean_size": 1.3, "mean_absolute_difference_in_changes_between_members_as_percent_of_their_mean_size": 30.1}}}, {"quantity": "the threshold at 0 K of dissociative attachment, with the electron on what remains, in eV", "methods_and_checks": ["A threshold is the least energy that an electron has to bring for the parts at rest, with no barrier or resonance calculated, and a negative one means that the step gives out energy. Single points in PySCF, in a triple-zeta basis with diffuse functions (quadruple zeta for CCSD(T)), on ωB97X-D3(BJ) structures, with a shared spin–orbit shift and, unless the value is vertical, zero-point energy. A member may never have been made. Each ion has the lowest form that any start reached. Other isomers weren't searched for, and may lie lower. Thresholds of attachment aren't checked against measurements."], "members": [{"member": "e⁻ + V(O)H → VO⁻ + H", "note": "In the reference determinant of CCSD(T), VO⁻ is a mixture of spins (⟨S²⟩ is 2.18, against 2.00 for a pure triplet), which makes CCSD(T) and B2GP-PLYP-D3(BJ) less sure.", "ωB97M-V": 1.46, "PBE0-D3(BJ)": 1.37, "r²SCAN-D4": 1.54, "B2GP-PLYP-D3(BJ)": 1.43, "CCSD(T)": 1.31}, {"member": "e⁻ + V(O)H2 → V(O)H⁻ + H", "ωB97M-V": 1.15, "PBE0-D3(BJ)": 0.97, "r²SCAN-D4": 1.23, "B2GP-PLYP-D3(BJ)": 1.35, "CCSD(T)": 1.32}, {"member": "e⁻ + V(O)H3 → V(O)H2⁻ + H", "note": "ωB97M-V is 0.42 eV from CCSD(T) for this value, so the main value is unsure. CCSD(T) is unsure, since its triples move it by 0.62 eV for this value.", "ωB97M-V": -0.03, "PBE0-D3(BJ)": -0.05, "r²SCAN-D4": 0.47, "B2GP-PLYP-D3(BJ)": 0.6, "CCSD(T)": 0.39}], "agreement": {"margin": 0.05, "all methods": {"on_each_member's_sign": {"agree": 2, "disagree": 0, "too_close_to_tell": 1}, "on_each_pair's_order": {"agree": 2, "disagree": 0, "too_close_to_tell": 1}}, "PBE0-D3(BJ) against ωB97M-V": {"on_each_member's_sign": {"agree": 2, "disagree": 0, "too_close_to_tell": 1}, "on_each_pair's_order": {"agree": 3, "disagree": 0}, "mean_difference": -0.0967, "mean_absolute_difference_as_percent_of_the_mean_size": 11.0, "mean_absolute_difference_in_changes_between_members_as_percent_of_their_mean_size": 10.7}, "r²SCAN-D4 against ωB97M-V": {"on_each_member's_sign": {"agree": 2, "disagree": 0, "too_close_to_tell": 1}, "on_each_pair's_order": {"agree": 3, "disagree": 0}, "mean_difference": 0.22, "mean_absolute_difference_as_percent_of_the_mean_size": 25.0, "mean_absolute_difference_in_changes_between_members_as_percent_of_their_mean_size": 28.2}, "B2GP-PLYP-D3(BJ) against ωB97M-V": {"on_each_member's_sign": {"agree": 2, "disagree": 0, "too_close_to_tell": 1}, "on_each_pair's_order": {"agree": 3, "disagree": 0}, "mean_difference": 0.267, "mean_absolute_difference_as_percent_of_the_mean_size": 32.6, "mean_absolute_difference_in_changes_between_members_as_percent_of_their_mean_size": 44.3}, "CCSD(T) against ωB97M-V": {"on_each_member's_sign": {"agree": 2, "disagree": 0, "too_close_to_tell": 1}, "on_each_pair's_order": {"agree": 2, "disagree": 0, "too_close_to_tell": 1}, "mean_difference": 0.147, "mean_absolute_difference_as_percent_of_the_mean_size": 28.0, "mean_absolute_difference_in_changes_between_members_as_percent_of_their_mean_size": 38.3}}}]}